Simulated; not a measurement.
{"formula": "TaV3Ru6", "space_group": "P2_1/m", "property": "electric field gradients and quadrupole couplings", "method": {"name": "r²SCAN", "program": "dft", "known_error": "In our tests on 74 crystals, 83 quadrupole couplings of various elements lay typically 10% from the measured ones, and within 25% four times in five, though small ones can be far off."}, "notes": ["The gradients are for atoms at rest. Vzz is the tensor's principal value of largest size. A coupling is the size of eQVzz/h, for the isotope's tabulated quadrupole moment Q (Stone, IAEA, INDC(NDS)-0833, 2021). A site's number counts its element's sites in the structure's order.", "Spin–orbit coupling is left out, which can move the gradients at and beside Ta. In our tests it moved some heavy elements' by next to nothing, and Bi's in Bi₂Se₃ by over half."], "caution": "Some of these results are doubtful; see the notes after them.", "values": {"sites": {"Ta": {"Vzz_1e21_V_per_m2": 7.51, "asymmetry": 0.55, "isotope": "181Ta", "quadrupole_coupling_size_MHz": 576, "highest_NQR_line_MHz": 119}, "V1": {"Vzz_1e21_V_per_m2": 1.24, "asymmetry": 0.13, "Vzz_axis": "towards a neighbouring Ru", "isotope": "51V", "quadrupole_coupling_size_MHz": 1.55, "highest_NQR_line_MHz": 0.332}, "V2": {"Vzz_1e21_V_per_m2": 1.64, "asymmetry": 0.67, "Vzz_axis": "at 71° to its shortest bond (to Ru)", "isotope": "51V", "quadrupole_coupling_size_MHz": 2.06, "highest_NQR_line_MHz": 0.42}, "V3": {"Vzz_1e21_V_per_m2": 0.78, "asymmetry": 0.38, "Vzz_axis": "at 86° to its shortest bond (to Ru)", "isotope": "51V", "quadrupole_coupling_size_MHz": 0.983, "highest_NQR_line_MHz": 0.208}, "Ru1": {"Vzz_1e21_V_per_m2": -1.82, "asymmetry": 0.14, "isotope": "101Ru", "quadrupole_coupling_size_MHz": 20.3, "highest_NQR_line_MHz": 6.06}, "Ru2": {"Vzz_1e21_V_per_m2": 3.93, "asymmetry": 0.39, "isotope": "101Ru", "quadrupole_coupling_size_MHz": 43.7, "highest_NQR_line_MHz": 12.7}, "Ru3": {"Vzz_1e21_V_per_m2": 4.65, "asymmetry": 0.71, "isotope": "101Ru", "quadrupole_coupling_size_MHz": 51.7, "highest_NQR_line_MHz": 14.3}, "Ru4": {"Vzz_1e21_V_per_m2": -4.08, "asymmetry": 0.98, "isotope": "101Ru", "quadrupole_coupling_size_MHz": 45.4, "highest_NQR_line_MHz": 12.0}, "Ru5": {"Vzz_1e21_V_per_m2": -4.48, "asymmetry": 0.5, "isotope": "101Ru", "quadrupole_coupling_size_MHz": 49.8, "highest_NQR_line_MHz": 14.3}, "Ru6": {"Vzz_1e21_V_per_m2": 7.12, "asymmetry": 0.22, "isotope": "101Ru", "quadrupole_coupling_size_MHz": 79.2, "highest_NQR_line_MHz": 23.6}}}, "structure": {"cell": {"a": 7.781, "b": 4.077, "c": 8.863, "beta": 97.71}, "sites": [["Ta", "2e", 0.0532, 0.25, 0.3861], ["V", "2e", 0.2442, 0.25, 0.0461], ["V", "2e", 0.4417, 0.25, 0.6049], ["V", "2e", 0.6518, 0.25, 0.1772], ["Ru", "2e", 0.1882, 0.25, 0.7381], ["Ru", "2e", 0.3844, 0.25, 0.3185], ["Ru", "2e", 0.5429, 0.25, 0.8964], ["Ru", "2e", 0.7327, 0.25, 0.4819], ["Ru", "2e", 0.854, 0.25, 0.7784], ["Ru", "2e", 0.9257, 0.25, 0.0784]], "relaxed_in": "r²SCAN", "starting_structure": "a calculated one from the Alexandria database"}, "ground_state": {"method": "r²SCAN", "program": "dft", "energy_above_hull_meV_per_atom": 43, "magnetic_order": "none"}, "notes_on_the_results": {"notes": ["By Löwdin's projections, V1's d orbitals hold 3.79 electrons, and dxy + dx²−y² − (dxz + dyz)/2 − dz² is +0.02, with z along the axis of Vzz; V2's d orbitals hold 3.81 electrons, and dxy + dx²−y² − (dxz + dyz)/2 − dz² is +0.10, with z along the axis of Vzz; V3's d orbitals hold 3.82 electrons, and dxy + dx²−y² − (dxz + dyz)/2 − dz² is +0.03, with z along the axis of Vzz. These counts move charge from anions to cations, so they compare only between sites with like neighbours, and to about 0.03 electron. A positive imbalance makes Vzz more positive, but uneven p orbitals, which aren't counted, often outweigh it.", "At Ta, Ru1, Ru2, Ru3, Ru4, Ru5 and Ru6, a coarser mesh of k-points may change the gradient by up to a quarter, or by 0.04 × 10²¹ V/m² where it is small.", "Where the asymmetry is near 1, Vzz's sign and axis say little."]}, "run_times": {"this_property": ["r²SCAN single point with electric field gradients, 2 runs (20 atoms): 56 s (320 k-points) and 91 s (660 k-points) on 16 vCPUs (Intel Xeon).", "r²SCAN single point (20 atoms, 320 k-points): 66 s on 16 vCPUs (Intel Xeon).", "Together these used 57 vCPU-minutes."]}}